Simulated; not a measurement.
{"formula": "ZnCoCr4O8", "space_group": "F-43m", "property": "surface energy and band edges", "of": {"face": "(1 1 1)", "terminations": ["Cr, with Zn at 0.59 Å beneath it as cut", "Co, with 3 O at 0.65 Å beneath it as cut"]}, "method": {"name": "r²SCAN+U (U = 2.3 eV on Co and 1 eV on Cr) on a slab", "program": "dft"}, "notes": ["The cut breaks 10.0 Cr–O (1.99 Å), 3.3 Co–O (1.98 Å) and 3.3 Zn–O (1.97 Å) bonds per nm², for the two new faces together.", "The slab's two sides differ, so its energy and stress are their means, and any pair of numbers is in the order of the terminations.", "With a U, the d or f electrons at a face may have several states, and no other was sought.", "The slab is bare and stoichiometric. A learned potential (PET-OMat) chose its cut.", "The remaining notes are on the crystal's structure and ground state.", "In our tests on oxides, the gap in r²SCAN with a U missed measured ones by 0.5 eV on average, and was about as often too wide as too narrow.", "r²SCAN+U can choose the wrong magnetic order, or give one to a crystal that really has none."], "caution": "Some of these results are doubtful; see the notes after them.", "structure": {"cell": {"a": 8.339}, "sites": [["Zn", "4a", 0, 0, 0], ["Co", "4c", 0.25, 0.25, 0.25], ["Cr", "16e", 0.625, 0.625, 0.625], ["O", "16e", 0.3867, 0.3867, 0.3867], ["O", "16e", 0.8639, 0.8639, 0.8639]], "relaxed_in": "r²SCAN+U (U = 2.3 eV on Co and 1 eV on Cr)", "starting_structure": "a calculated one from the Materials Project", "slab": {"atoms": 84, "thickness_A": 28.9, "surface_cell": {"a": 5.88, "b": 5.88, "gamma": 60.5}}}, "values": {"mean_surface_energy_J_per_m2": null, "ionisation_energy_eV": null, "electron_affinity_eV": null}, "ground_state": {"method": "r²SCAN+U", "program": "dft", "energy_above_hull_meV_per_atom": 1, "magnetic_order": "antiferromagnetic", "kind_of_order_is_decided_in_this_method": false}, "notes_on_the_results": {"notes": ["Those differ slightly, which adds to the error of any difference between the runs, and can by itself fail a check.", "As cut, the slab has an electric field inside, from a polar cut or from charge that passes between its sides, and it wasn't relaxed. Another termination of this face needn't have one. Such a field tilts a slab's levels, and makes its energy depend on its thickness. So its figures are unreliable, and none is given as a value.", "The remaining notes are on the crystal's structure and ground state.", "The magnetic order is undecided, since the lowest states are too close to rank with confidence.", "The gap depends on the order: in r²SCAN+U and on the same k-points, another state, with a net moment of 3.0 μB per formula unit, has a gap that is 0.35 eV narrower.", "In its magnetic order, a distortion strains the crystal by up to 0.5% and shifts atoms by up to 0.02 Å, which is averaged out in the structure that is given."], "on_the_method": {"known_error": "None applies, since it gives no value."}}, "run_times": {"this_property": ["The learned potential PET-OMat, first guess at the structure, which DFT may not use (28 atoms): 9 s on 4 vCPUs (AMD EPYC).", "The learned potential PET-OMat, screening and relaxations of candidate slabs, 8 runs: from 11 s (at most 96 atoms) to 3.6 min (at most 200 atoms, 3 faces) on 16 vCPUs, summing to 13 min.", "r²SCAN+U single point, 31 runs (spin-polarised): from 12 s (28 atoms, 48 k-points) to 13 min (168 atoms, 9 k-points, cell with vacuum) on 16 vCPUs, summing to 2.0 h.", "r²SCAN+U single point, 10 runs (spin-polarised, cell with vacuum): from 22 min (112 atoms, 60 k-points) to 3.2 h (252 atoms, 24 k-points) on 32 vCPUs, summing to 9.1 h.", "r²SCAN+U relaxation in a fixed cell, 9 runs (spin-polarised): from 49 s (28 atoms, 48 k-points, 5 steps) to 25 min (84 atoms, 6 k-points, cell with vacuum, 22 steps) on 16 vCPUs, summing to 88 min.", "r²SCAN+U relaxation in a fixed cell, 2 runs (168 atoms, 9 k-points, spin-polarised, cell with vacuum, 7 steps): 13 to 22 min each on 32 vCPUs.", "r²SCAN+U single point with band energies, 4 runs (spin-polarised, cell with vacuum): from 8.1 min (140 atoms, 8 k-points, bands at 22 k-points) to 25 min (168 atoms, 9 k-points, bands at 14 k-points) on 16 vCPUs, summing to 63 min.", "r²SCAN+U single point with band energies (28 atoms, 24 k-points, bands at 1 k-point, spin-polarised): 54 s on 4 vCPUs (Intel Xeon).", "HSE06 single point with band energies (28 atoms, 24 k-points, bands at 2 k-points, spin-polarised): 60 s on 16 vCPUs (AMD EPYC).", "HSE06 single point, 4 runs (spin-polarised, cell with vacuum): from 2.6 h (84 atoms, 6 k-points) to 14 h (112 atoms, 4 k-points) on 32 vCPUs, summing to 29 h.", "HSE06 single point, with its SCF unconverged, 3 runs (spin-polarised, cell with vacuum): from 14 min (84 atoms, 6 k-points) to 48 min (112 atoms, 4 k-points) on 32 vCPUs, summing to 1.7 h.", "r²SCAN+U single point, with its SCF unconverged (84 atoms, 16 k-points, spin-polarised, cell with vacuum): 2.5 h on 16 vCPUs (AMD EPYC).", "r²SCAN+U single point, with its SCF unconverged (84 atoms, 100 k-points, spin-polarised, cell with vacuum): 15 h on 32 vCPUs (Intel Xeon).", "r²SCAN+U single point, out of memory (84 atoms, 16 k-points, spin-polarised, cell with vacuum): 10 s on 16 vCPUs (Intel Xeon).", "r²SCAN+U single point, out of memory (84 atoms, 100 k-points, spin-polarised, cell with vacuum): 19 s on 32 vCPUs (Intel Xeon).", "r²SCAN+U single point (84 atoms, 16 k-points, spin-polarised, cell with vacuum): 87 min on 16 vCPUs (Intel Xeon).", "r²SCAN+U single point (84 atoms, 100 k-points, spin-polarised, cell with vacuum): 3.6 h on 32 vCPUs (Intel Xeon).", "r²SCAN+U single point, unfinished (252 atoms, 24 k-points, spin-polarised, cell with vacuum): 2.6 h on 32 vCPUs (AMD EPYC).", "Together these used 2116 vCPU-hours.", "These runs were for 12 cuts of its faces together."]}}